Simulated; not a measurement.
{"series": "Ions by the loss of vinyl from Ge(vinyl)X, in the gas", "what_changes": "the ligand X", "about": "These values are gathered from the members' own records, and the series may have further members that aren't given here. A pair of members is compared in the methods that have both. The methods disagree on it if two put it in opposite orders, each by more than any stated margin, and it's otherwise too close to tell if one is within that margin. Signs are counted likewise. A percentage is null where the mean size is within the margin. Agreement between methods doesn't show that they're right.", "quantities": [{"quantity": "the threshold at 0 K of dissociative attachment, with the electron on what is lost, in eV", "methods_and_checks": ["A threshold is the least energy that an electron has to bring for the parts at rest, with no barrier or resonance calculated, and a negative one means that the step gives out energy. Single points in PySCF, in a triple-zeta basis with diffuse functions (quadruple zeta for CCSD(T)), on ωB97X-D3(BJ) structures, with a shared spin–orbit shift and, unless the value is vertical, zero-point energy. A member may never have been made. Each ion has the lowest form that any start reached. Other isomers weren't searched for, and may lie lower. Thresholds of attachment aren't checked against measurements."], "members": [{"member": "e⁻ + GeH(vinyl) → GeH + C2H3⁻ (X = H)", "ωB97M-V": 2.44, "PBE0-D3(BJ)": 2.58, "r²SCAN-D4": 2.51, "B2GP-PLYP-D3(BJ)": 2.59, "CCSD(T)": 2.49}, {"member": "e⁻ + GeMe(vinyl) → GeMe + C2H3⁻ (X = Me)", "ωB97M-V": 2.48, "PBE0-D3(BJ)": 2.6, "r²SCAN-D4": 2.53, "B2GP-PLYP-D3(BJ)": 2.63, "CCSD(T)": 2.54}, {"member": "e⁻ + Ge(vinyl)2 → Ge(vinyl) + C2H3⁻ (X = vinyl, vinyl)", "ωB97M-V": 2.52, "PBE0-D3(BJ)": 2.63, "r²SCAN-D4": 2.55, "B2GP-PLYP-D3(BJ)": 2.67, "CCSD(T)": 2.58}], "agreement": {"margin": 0.05, "all methods": {"on_each_member's_sign": {"agree": 3, "disagree": 0}, "on_each_pair's_order": {"agree": 0, "disagree": 0, "too_close_to_tell": 3}}, "PBE0-D3(BJ) against ωB97M-V": {"on_each_member's_sign": {"agree": 3, "disagree": 0}, "on_each_pair's_order": {"agree": 0, "disagree": 0, "too_close_to_tell": 3}, "mean_difference": 0.123, "mean_absolute_difference_as_percent_of_the_mean_size": 5.0, "mean_absolute_difference_in_changes_between_members_as_percent_of_their_mean_size": 37.5}, "r²SCAN-D4 against ωB97M-V": {"on_each_member's_sign": {"agree": 3, "disagree": 0}, "on_each_pair's_order": {"agree": 0, "disagree": 0, "too_close_to_tell": 3}, "mean_difference": 0.05, "mean_absolute_difference_as_percent_of_the_mean_size": 2.0, "mean_absolute_difference_in_changes_between_members_as_percent_of_their_mean_size": 50.0}, "B2GP-PLYP-D3(BJ) against ωB97M-V": {"on_each_member's_sign": {"agree": 3, "disagree": 0}, "on_each_pair's_order": {"agree": 1, "disagree": 0, "too_close_to_tell": 2}, "mean_difference": 0.15, "mean_absolute_difference_as_percent_of_the_mean_size": 6.0, "mean_absolute_difference_in_changes_between_members_as_percent_of_their_mean_size": 0.0}, "CCSD(T) against ωB97M-V": {"on_each_member's_sign": {"agree": 3, "disagree": 0}, "on_each_pair's_order": {"agree": 1, "disagree": 0, "too_close_to_tell": 2}, "mean_difference": 0.0567, "mean_absolute_difference_as_percent_of_the_mean_size": 2.3, "mean_absolute_difference_in_changes_between_members_as_percent_of_their_mean_size": 12.5}}}, {"quantity": "the threshold at 0 K of dissociative ionisation, in eV", "methods_and_checks": ["A threshold is the least energy that an electron has to bring for the parts at rest, with no barrier or resonance calculated, and a negative one means that the step gives out energy. Single points in PySCF, in a triple-zeta basis with diffuse functions (quadruple zeta for CCSD(T)), on ωB97X-D3(BJ) structures, with a shared spin–orbit shift and, unless the value is vertical, zero-point energy. A member may never have been made. Each ion has the lowest form that any start reached. Other isomers weren't searched for, and may lie lower. The check that follows covers only the members that are marked as within it. On 16 measured thresholds of dissociative ionisation (of halomethanes, three hydrides and three carbonyls), ωB97M-V is off by a mean of 0.25 eV (2.1%), which passes the limit of 3% that was set beforehand, as do its trends."], "members": [{"member": "e⁻ + GeH(vinyl) → GeH⁺ + C2H3 + 2 e⁻ (X = H)", "ωB97M-V": 10.83, "PBE0-D3(BJ)": 10.94, "r²SCAN-D4": 10.97, "B2GP-PLYP-D3(BJ)": 10.93, "CCSD(T)": 10.93}, {"member": "e⁻ + GeMe(vinyl) → GeMe⁺ + C2H3 + 2 e⁻ (X = Me)", "ωB97M-V": 10.08, "PBE0-D3(BJ)": 10.14, "r²SCAN-D4": 10.11, "B2GP-PLYP-D3(BJ)": 10.18, "CCSD(T)": 10.22}, {"member": "e⁻ + Ge(vinyl)2 → Ge(vinyl)⁺ + C2H3 + 2 e⁻ (X = vinyl, vinyl)", "ωB97M-V": 9.96, "PBE0-D3(BJ)": 10.01, "r²SCAN-D4": 9.96, "B2GP-PLYP-D3(BJ)": 10.07, "CCSD(T)": 10.11}], "agreement": {"margin": 0.05, "all methods": {"on_each_member's_sign": {"agree": 3, "disagree": 0}, "on_each_pair's_order": {"agree": 3, "disagree": 0}}, "PBE0-D3(BJ) against ωB97M-V": {"on_each_member's_sign": {"agree": 3, "disagree": 0}, "on_each_pair's_order": {"agree": 3, "disagree": 0}, "mean_difference": 0.0733, "mean_absolute_difference_as_percent_of_the_mean_size": 0.7, "mean_absolute_difference_in_changes_between_members_as_percent_of_their_mean_size": 6.9}, "r²SCAN-D4 against ωB97M-V": {"on_each_member's_sign": {"agree": 3, "disagree": 0}, "on_each_pair's_order": {"agree": 3, "disagree": 0}, "mean_difference": 0.0567, "mean_absolute_difference_as_percent_of_the_mean_size": 0.6, "mean_absolute_difference_in_changes_between_members_as_percent_of_their_mean_size": 16.1}, "B2GP-PLYP-D3(BJ) against ωB97M-V": {"on_each_member's_sign": {"agree": 3, "disagree": 0}, "on_each_pair's_order": {"agree": 3, "disagree": 0}, "mean_difference": 0.103, "mean_absolute_difference_as_percent_of_the_mean_size": 1.0, "mean_absolute_difference_in_changes_between_members_as_percent_of_their_mean_size": 1.1}, "CCSD(T) against ωB97M-V": {"on_each_member's_sign": {"agree": 3, "disagree": 0}, "on_each_pair's_order": {"agree": 3, "disagree": 0}, "mean_difference": 0.13, "mean_absolute_difference_as_percent_of_the_mean_size": 1.3, "mean_absolute_difference_in_changes_between_members_as_percent_of_their_mean_size": 5.7}}}, {"quantity": "the threshold at 0 K of dissociative attachment, with the electron on what remains, in eV", "methods_and_checks": ["A threshold is the least energy that an electron has to bring for the parts at rest, with no barrier or resonance calculated, and a negative one means that the step gives out energy. Single points in PySCF, in a triple-zeta basis with diffuse functions (quadruple zeta for CCSD(T)), on ωB97X-D3(BJ) structures, with a shared spin–orbit shift and, unless the value is vertical, zero-point energy. A member may never have been made. Each ion has the lowest form that any start reached. Other isomers weren't searched for, and may lie lower. Thresholds of attachment aren't checked against measurements."], "members": [{"member": "e⁻ + GeH(vinyl) → GeH⁻ + C2H3 (X = H)", "ωB97M-V": 2.08, "PBE0-D3(BJ)": 1.88, "r²SCAN-D4": 1.63, "B2GP-PLYP-D3(BJ)": 2.12, "CCSD(T)": 2.0}, {"member": "e⁻ + GeMe(vinyl) → GeMe⁻ + C2H3 (X = Me)", "ωB97M-V": 2.47, "PBE0-D3(BJ)": 2.27, "r²SCAN-D4": 2.03, "B2GP-PLYP-D3(BJ)": 2.48, "CCSD(T)": 2.38}, {"member": "e⁻ + Ge(vinyl)2 → Ge(vinyl)⁻ + C2H3 (X = vinyl, vinyl)", "ωB97M-V": 2.25, "PBE0-D3(BJ)": 2.02, "r²SCAN-D4": 1.76, "B2GP-PLYP-D3(BJ)": 2.28, "CCSD(T)": 2.16}], "agreement": {"margin": 0.05, "all methods": {"on_each_member's_sign": {"agree": 3, "disagree": 0}, "on_each_pair's_order": {"agree": 3, "disagree": 0}}, "PBE0-D3(BJ) against ωB97M-V": {"on_each_member's_sign": {"agree": 3, "disagree": 0}, "on_each_pair's_order": {"agree": 3, "disagree": 0}, "mean_difference": -0.21, "mean_absolute_difference_as_percent_of_the_mean_size": 9.3, "mean_absolute_difference_in_changes_between_members_as_percent_of_their_mean_size": 7.7}, "r²SCAN-D4 against ωB97M-V": {"on_each_member's_sign": {"agree": 3, "disagree": 0}, "on_each_pair's_order": {"agree": 3, "disagree": 0}, "mean_difference": -0.46, "mean_absolute_difference_as_percent_of_the_mean_size": 20.3, "mean_absolute_difference_in_changes_between_members_as_percent_of_their_mean_size": 12.8}, "B2GP-PLYP-D3(BJ) against ωB97M-V": {"on_each_member's_sign": {"agree": 3, "disagree": 0}, "on_each_pair's_order": {"agree": 3, "disagree": 0}, "mean_difference": 0.0267, "mean_absolute_difference_as_percent_of_the_mean_size": 1.2, "mean_absolute_difference_in_changes_between_members_as_percent_of_their_mean_size": 7.7}, "CCSD(T) against ωB97M-V": {"on_each_member's_sign": {"agree": 3, "disagree": 0}, "on_each_pair's_order": {"agree": 3, "disagree": 0}, "mean_difference": -0.0867, "mean_absolute_difference_as_percent_of_the_mean_size": 3.8, "mean_absolute_difference_in_changes_between_members_as_percent_of_their_mean_size": 2.6}}}]}